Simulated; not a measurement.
{"subject": "A step of wet etching: the Ge–Si bond of GeH(OH)₂–SiH₃, attacked in water by HO₂⁻, as an oxidant, with 3 further water molecules", "context": "The cluster is a free molecule that stands for one site of SiGe, with no lattice to hold it. The etchant is met in the SC-1 clean. Clusters and etchants are crossed systematically, so this needn't be a workable etch, and one step's rate isn't a film's etch rate.", "cluster_smiles": "[OH][GeH:1]([OH])[SiH3:2]", "etchant_smiles": "[O-:3][OH:4]", "numbered_atoms": "1 is the centre, 2 leaves it, and 3 or an atom like it attacks, and parts from 4. Protons on N, O, S and halogens are free to move, so the names are of the starting forms.", "total_charge": -1, "method": {"search": "A learned potential (OrbMol-v2), with a correction for the solvent that we fitted to DFT, searched at random for the complexes, intermediates and saddles, with protons passing directly or by way of the other molecules. It kept only paths on which the named etchant breaks the named bond, though a water may bind the centre too, and which leave the cluster's other bonds whole. So an attack by another of the molecules, on another bond or on a capping group may be faster. Most of that search ran on a quicker network that we taught to copy the potential, which then refined the lowest. All structures are closed shells, so no path by way of radicals, or of the solid's own electrons and holes, was searched.", "structures_and_vibrations": "B3LYP-D4 in PySCF, in a C-PCM continuum of water with SMD's radii (but at least 2 Å for metals), then converged the lowest candidates, followed each saddle downhill to both its ends by relaxations in short steps, and gave the vibrations, by differences of its forces. Its basis is def2-SVP on H to F, and def2-TZVP on heavier atoms without the main groups' f functions, with diffuse functions on N, chalcogens and halogens. Every structure, vibration and energy here is from DFT or beyond. ", "energies": "Final energies are single points by PySCF, in the def2-TZVPD basis with density fitting, in SMD's continuum of water at 25 °C, with SMD18's radii for Br and I and at least 2 Å for each metal. Elements past Kr have def2's scalar-relativistic core potentials, and there is no other relativity, no spin–orbit coupling and no counterpoise correction. The second continuum is C-PCM, with 1.2 times the van der Waals radii (1.32 Å for H, and at least 2.4 Å for metals) and no surface tensions. The values in a vacuum are on the same structures. There most ions with two or more negative charges don't bind their last electrons, which only the basis holds in. CCSD(T) is a composite estimate of its basis limit in a vacuum, with ωB97M-V's solvation energy added: Hartree–Fock in quadruple zeta, MP2's correlation extrapolated from triple and quadruple zeta (both by PySCF), and Psi4's DLPNO-CCSD(T) less its local MP2 in triple zeta, with its normal cut-offs, but for a tight one on pairs and looser ones on triples. The bases are jun-cc-pV(n+d)Z for H, B to F and Al to Cl, cc-pwCVnZ for the d block, and aug-cc-pwCVnZ less its highest diffuse shell for the heavier p block, with core potentials from Cu on. The d block's outer cores and the heavier p block's d shells are correlated, and other cores are frozen. On 14 small reactions of ours, the local approximation was 0.014 eV (0.6% of their mean size) from canonical CCSD(T) on average, and at most 0.04 eV (3%), and bound every complex a little too weakly.", "charges_and_bond_orders": "Charges, Wiberg's bond orders (both in intrinsic atomic orbitals) and frontier levels are ωB97M-V's in SMD. Atoms are numbered by their lines in that point's own structure, and angles are in degrees.", "free_energies": "A free energy adds to each method's energy the zero-point and thermal terms of a rigid rotor and harmonic oscillator, with Grimme's free-rotor entropy for soft modes, at 1 mol/L. Each state is the lowest arrangement that was found for it, with no symmetry number or entropy of conformers, so values are for one bond. Changes of conformer and of hydrogen bonds, the moves of protons away from an intermediate's centre or within the reactants' and products' complexes, and a metal's uptake of water are all taken to be fast.", "barriers_and_rates": "The barrier is the largest rise in free energy along the path, from the separate reactants, their complex, or any intermediate that is reached before that rise's top. B3LYP-D4, with estimated thermal terms, judges which minima off the path are so reached. But where such a minimum seemed deep enough to raise the barrier, and its way in lay within about 30 kJ/mol of that top, ωB97M-V at 25 °C settles it for all methods. Every method's barrier is along the path that is lowest by ωB97M-V, which needn't be its own lowest. Rates are Eyring's, with no tunnelling or recrossing. The continuum is that of pure water at 25 °C at every temperature, which is a rough stand-in for a hot or concentrated bath, and its own entropy is counted in the energy. Bringing molecules together costs a gas's entropy here, so a barrier from the separate reactants probably grows too fast with temperature, by roughly 15 kJ/mol in 100 K, and these rates give no reliable activation energy."}, "known_errors": "These calculations missed their check against measurements, in every method. On 31 measured rates of molecules in water, ωB97M-V's barriers are 13 kJ/mol (17%) off on average, which is over a hundredfold in rate. It orders 49 of 53 clearly different pairs of molecules' rates rightly, but its differences are about as far off as the measured ones are large. Against 19 etch rates of Si, Ge and their compounds, each taken as one site's barrier, it's 27 kJ/mol (30%) off, and orders only 16 of 21 clear pairs rightly, so it doesn't predict selectivities. Its 22 activation energies are 30 kJ/mol (51%) too low on average. No molecule tested an oxidation, fluoride's attack on Si, or any bond of Si or Ge but Si–O, and nothing tested HfO₂, ZrO₂, a low-k film or any III–V compound but AlN. For bonds of Ge, ωB97M-V rightly makes SiGe slower than Si in TMAH, but with a barrier 40 kJ/mol (46%) too high. That of Ge in H₂O₂ is 57 (83%) too high, which wrongly makes it slower than Si there, though it really etches far faster. In our oxidations by peroxides, ωB97M-V is on average 14 kJ/mol (about 12% of the barrier) above CCSD(T) at 100 highest saddles whose O–O is over 1.7 Å, by up to 49, but on average level with it at 292 shorter ones. So a barrier with a long O–O is probably too high, and its choice between two mechanisms with unlike O–O lengths is unreliable. The products' complex is the lowest oxidised form that was found, which may lie further steps beyond the last saddle. In our own tests, three new searches in place of the one, with an earlier and less thorough way of following them up, moved 102 barriers by 4 kJ/mol (6%) on average, 13 of them by over 10, and by at most 26. Converging and vibrating the structures again in a triple-zeta basis on every atom moved 21 smaller cases' barriers by 1.2 kJ/mol (1.4%) on average, and by at most 4. The forces leave out the grid's response. Adding it, on a finer grid, moved 34 structures' free energies by 0.3 kJ/mol on average (0.4% of a typical barrier), and by at most 3.", "separate_reactants": {"about": "The zero of every level is the cluster alone at 1 mol/L, and the etchant together with its waters at 1 mol/L, each in the continuum. The etchant's waters are arranged as in a further search, for forms with fewer hydrogen bonds, whose softer vibrations lower the free energy. ", "cluster": {"centre": "Ge2", "centre's_charge": 1.02, "centre's_neighbours": [{"atoms": "Ge2–Si4", "group": "SiH₃, which leaves", "length_ang": 2.389, "bond_order": 0.96, "charge": 0.44}, {"atoms": "Ge2–O1", "group": "OH", "length_ang": 1.821, "bond_order": 0.75, "charge": -0.89, "hydrogen_bonds_accepted": 0, "angle_from_the_leaving_atom": 106}, {"atoms": "Ge2–O3", "group": "OH", "length_ang": 1.821, "bond_order": 0.75, "charge": -0.89, "hydrogen_bonds_accepted": 0, "angle_from_the_leaving_atom": 106}, {"atoms": "Ge2–H6", "group": "H", "length_ang": 1.54, "bond_order": 0.91, "charge": -0.11, "angle_from_the_leaving_atom": 122}], "highest_filled_eV": -10.414, "lowest_empty_eV": 0.973}, "etchant_with_its_waters": {"molecules": "HO₂⁻ + 3 H₂O", "highest_filled_eV": -8.871, "imaginary_modes_counted_as_real_per_cm": ["54i"]}}, "mechanism": "oxidation in several steps", "lowest_path_found": [{"point": "the reactants' complex", "molecules": "GeSiH₆O₂ + HO₂⁻ + 3 H₂O", "free_energy_at_25_C_kJ_per_mol": {"ωB97M-V": 27.5, "PBE0-D3(BJ)": 21.0, "r²SCAN-D4": 14.6, "LC-ωPBE-D3(BJ)": 30.0, "ωB97M-V in C-PCM": 22.8}, "energy_without_thermal_terms_by_ωB97M-V_kJ_per_mol": -50.0, "centre": "Ge2", "centre's_charge": 1.0, "centre's_neighbours": [{"atoms": "Ge2–Si4", "group": "SiH₃, which leaves", "length_ang": 2.401, "bond_order": 0.94, "charge": 0.39}, {"atoms": "Ge2–O1", "group": "OH", "length_ang": 1.822, "bond_order": 0.74, "charge": -0.88, "hydrogen_bonds_accepted": 1, "angle_from_the_leaving_atom": 110}, {"atoms": "Ge2–O3", "group": "OH", "length_ang": 1.807, "bond_order": 0.78, "charge": -0.91, "hydrogen_bonds_accepted": 0, "angle_from_the_leaving_atom": 111}, {"atoms": "Ge2–H11", "group": "H", "length_ang": 1.537, "bond_order": 0.92, "charge": -0.1, "angle_from_the_leaving_atom": 119}]}, {"point": "saddle 1", "what": "Between the two ends of its descents, Si4–O5 forms.", "unstable_mode_per_cm": "72i", "that_mode_mostly_changes": ["Si4–O5"], "free_energy_at_25_C_kJ_per_mol": {"ωB97M-V": 35.2, "PBE0-D3(BJ)": 34.3, "r²SCAN-D4": 27.2, "LC-ωPBE-D3(BJ)": 42.4, "ωB97M-V in C-PCM": 24.4}, "energy_without_thermal_terms_by_ωB97M-V_kJ_per_mol": -46.8, "centre": "Ge2", "centre's_charge": 0.99, "centre's_neighbours": [{"atoms": "Ge2–Si4", "group": "SiH₃, which leaves", "length_ang": 2.404, "bond_order": 0.92, "charge": 0.43}, {"atoms": "Ge2–O1", "group": "OH", "length_ang": 1.817, "bond_order": 0.76, "charge": -0.91, "hydrogen_bonds_accepted": 0, "angle_from_the_leaving_atom": 113}, {"atoms": "Ge2–O3", "group": "OH", "length_ang": 1.826, "bond_order": 0.74, "charge": -0.88, "hydrogen_bonds_accepted": 1, "angle_from_the_leaving_atom": 114}, {"atoms": "Ge2–H11", "group": "H", "length_ang": 1.543, "bond_order": 0.91, "charge": -0.12, "angle_from_the_leaving_atom": 117}], "other_changing_bonds": [{"atoms": "Si4–O5", "length_ang": 2.482, "bond_order": 0.12}]}, {"point": "intermediate 1", "what": "an intermediate with the bond whole", "molecules": "GeSiH₇O₄⁻ + 3 H₂O", "free_energy_at_25_C_kJ_per_mol": {"ωB97M-V": 19.1, "PBE0-D3(BJ)": 18.2, "r²SCAN-D4": 11.6, "LC-ωPBE-D3(BJ)": 29.8, "ωB97M-V in C-PCM": 5.6}, "energy_without_thermal_terms_by_ωB97M-V_kJ_per_mol": -67.5, "centre": "Ge2", "centre's_charge": 0.91, "centre's_neighbours": [{"atoms": "Ge2–Si4", "group": "SiH₃(O), which leaves", "length_ang": 2.418, "bond_order": 0.88, "charge": 0.57}, {"atoms": "Ge2–O1", "group": "OH", "length_ang": 1.82, "bond_order": 0.78, "charge": -0.91, "hydrogen_bonds_accepted": 0, "angle_from_the_leaving_atom": 114}, {"atoms": "Ge2–O3", "group": "OH", "length_ang": 1.876, "bond_order": 0.64, "charge": -0.83, "hydrogen_bonds_accepted": 2, "angle_from_the_leaving_atom": 110}, {"atoms": "Ge2–H11", "group": "H", "length_ang": 1.549, "bond_order": 0.92, "charge": -0.12, "angle_from_the_leaving_atom": 122}]}, {"point": "saddle 2", "what": "Between the two ends of its descents, Ge2–O5 forms, Ge2–Si4 breaks and O5–O6 breaks.", "unstable_mode_per_cm": "402i", "that_mode_mostly_changes": ["O5–O6", "Ge2–O5"], "free_energy_at_25_C_kJ_per_mol": {"ωB97M-V": 43.5, "PBE0-D3(BJ)": 38.3, "r²SCAN-D4": 5.0, "LC-ωPBE-D3(BJ)": 81.0, "ωB97M-V in C-PCM": 29.1}, "energy_without_thermal_terms_by_ωB97M-V_kJ_per_mol": -34.2, "centre": "Ge2", "centre's_charge": 0.75, "centre's_neighbours": [{"atoms": "Ge2–Si4", "group": "SiH₃(O), which leaves", "length_ang": 2.763, "bond_order": 0.39, "charge": 0.84}, {"atoms": "Ge2–O1", "group": "OH", "length_ang": 1.893, "bond_order": 0.66, "charge": -0.86, "hydrogen_bonds_accepted": 1, "angle_from_the_leaving_atom": 118}, {"atoms": "Ge2–O3", "group": "OH", "length_ang": 1.864, "bond_order": 0.71, "charge": -0.93, "hydrogen_bonds_accepted": 0, "angle_from_the_leaving_atom": 118}, {"atoms": "Ge2–O5", "group": "O(O)(Si)", "length_ang": 2.59, "bond_order": 0.18, "charge": -0.59, "hydrogen_bonds_accepted": 1, "angle_from_the_leaving_atom": 37}, {"atoms": "Ge2–H11", "group": "H", "length_ang": 1.585, "bond_order": 0.89, "charge": -0.17, "angle_from_the_leaving_atom": 120}], "other_changing_bonds": [{"atoms": "O5–O6", "length_ang": 1.634, "bond_order": 0.82}]}, {"point": "the products' complex", "molecules": "GeH₄O₃ + SiH₃O⁻ + 3 H₂O", "free_energy_at_25_C_kJ_per_mol": {"ωB97M-V": -449.5, "PBE0-D3(BJ)": -436.2, "r²SCAN-D4": -453.1, "LC-ωPBE-D3(BJ)": -440.6, "ωB97M-V in C-PCM": -460.7}, "energy_without_thermal_terms_by_ωB97M-V_kJ_per_mol": -531.0, "centre": "Ge2", "centre's_charge": 1.47, "centre's_neighbours": [{"atoms": "Ge2–Si4", "group": "SiH₃(O), which leaves", "length_ang": 5.064, "bond_order": 0, "charge": 1.01}, {"atoms": "Ge2–O1", "group": "OH", "length_ang": 1.794, "bond_order": 0.77, "charge": -0.92, "hydrogen_bonds_accepted": 0}, {"atoms": "Ge2–O3", "group": "OH", "length_ang": 1.79, "bond_order": 0.78, "charge": -0.91, "hydrogen_bonds_accepted": 0}, {"atoms": "Ge2–O6", "group": "OH", "length_ang": 1.79, "bond_order": 0.77, "charge": -0.89, "hydrogen_bonds_accepted": 1}, {"atoms": "Ge2–H11", "group": "H", "length_ang": 1.522, "bond_order": 0.91, "charge": -0.1}]}], "barrier": {"at_25_C_kJ_per_mol": {"ωB97M-V": 45.5, "PBE0-D3(BJ)": 38.3, "r²SCAN-D4": 27.2, "LC-ωPBE-D3(BJ)": 81.0, "ωB97M-V in C-PCM": 49.6}, "range_over_the_methods_kJ_per_mol": 53.8, "that_range_as_percent_of_ωB97M-V's_barrier": 118, "by_ωB97M-V_it_runs": "from intermediate 2, a side well that is reached more easily than that top, to saddle 2", "its_parts_by_ωB97M-V_kJ_per_mol": {"energy_in_a_vacuum": 51.9, "the_continuum": -10.1, "zero_point_energy": -0.6, "thermal_enthalpy": -1.9, "minus_T_times_entropy": 6.3}, "the_same_rise_by_the_structures'_B3LYP-D4_kJ_per_mol": 34.1}, "rates": [{"celsius": 25, "barrier_by_ωB97M-V_kJ_per_mol": 45.5, "log10_of_the_rate_per_second_with_1_mol_per_L_of_etchant": {"ωB97M-V": 4.8, "PBE0-D3(BJ)": 6.1, "r²SCAN-D4": 8.0, "LC-ωPBE-D3(BJ)": -1.4, "ωB97M-V in C-PCM": 4.1}, "log10_of_the_dilute_rate_constant_from_the_separate_reactants_by_ωB97M-V_L_per_mol_s": 5.2}, {"celsius": 80, "barrier_by_ωB97M-V_kJ_per_mol": 55.5, "log10_of_the_rate_per_second_with_1_mol_per_L_of_etchant": {"ωB97M-V": 4.7, "PBE0-D3(BJ)": 5.4, "r²SCAN-D4": 7.0, "LC-ωPBE-D3(BJ)": -0.9, "ωB97M-V in C-PCM": 5.4}}], "other_minima": [{"point": "intermediate 2", "what": "an intermediate with the bond broken and nothing in its place", "molecules": "GeH₃O₂⁻ + SiH₄O₂ + 3 H₂O", "free_energy_at_25_C_kJ_per_mol": {"ωB97M-V": -2.0, "PBE0-D3(BJ)": 13.5, "r²SCAN-D4": 4.2, "LC-ωPBE-D3(BJ)": 31.6, "ωB97M-V in C-PCM": -20.5}, "energy_without_thermal_terms_by_ωB97M-V_kJ_per_mol": -76.0, "centre": "Ge2", "centre's_charge": 0.4, "centre's_neighbours": [{"atoms": "Ge2–Si4", "group": "SiH₃(O), which leaves", "length_ang": 4.226, "bond_order": 0, "charge": 1.02}, {"atoms": "Ge2–O1", "group": "OH", "length_ang": 1.947, "bond_order": 0.63, "charge": -0.86, "hydrogen_bonds_accepted": 1, "angle_from_the_leaving_atom": 74}, {"atoms": "Ge2–O3", "group": "OH", "length_ang": 1.94, "bond_order": 0.66, "charge": -0.86, "hydrogen_bonds_accepted": 1, "angle_from_the_leaving_atom": 156}, {"atoms": "Ge2–H11", "group": "H", "length_ang": 1.627, "bond_order": 0.91, "charge": -0.21, "angle_from_the_leaving_atom": 69}]}], "ways_into_side_wells": [{"from": "intermediate 1", "to": "intermediate 2", "point": "saddle 3", "what": "Between the two ends of its descents, Ge2–Si4 breaks.", "unstable_mode_per_cm": "78i", "that_mode_mostly_changes": ["Ge2–Si4"], "free_energy_at_25_C_kJ_per_mol": {"ωB97M-V": 32.0, "PBE0-D3(BJ)": 40.8, "r²SCAN-D4": 27.5, "LC-ωPBE-D3(BJ)": 64.4, "ωB97M-V in C-PCM": 17.3}, "energy_without_thermal_terms_by_ωB97M-V_kJ_per_mol": -49.5, "centre": "Ge2", "centre's_charge": 0.56, "centre's_neighbours": [{"atoms": "Ge2–Si4", "group": "SiH₃(O), which leaves", "length_ang": 3.033, "bond_order": 0.27, "charge": 0.9}, {"atoms": "Ge2–O1", "group": "OH", "length_ang": 1.928, "bond_order": 0.64, "charge": -0.88, "hydrogen_bonds_accepted": 1, "angle_from_the_leaving_atom": 110}, {"atoms": "Ge2–O3", "group": "OH", "length_ang": 1.899, "bond_order": 0.69, "charge": -0.94, "hydrogen_bonds_accepted": 0, "angle_from_the_leaving_atom": 123}, {"atoms": "Ge2–H11", "group": "H", "length_ang": 1.606, "bond_order": 0.9, "charge": -0.19, "angle_from_the_leaving_atom": 129}]}], "net_reaction": {"about": "That bond's reaction with the neutral reagent, between separate molecules in the continuum with no explicit water, each at 1 mol/L but for water, which is pure. The path's own products may differ from these, as by taking up water. Against eight measured equilibria, ωB97M-V's net reactions are 28 kJ/mol (109%) too favourable for the four in which HF replaces a borate's OH, and 6 (47%) off on average for the rest.", "smiles": "OO + [OH][GeH]([OH])[SiH3] >> O + [OH][GeH]([OH])[O][SiH3]", "free_energy_at_25_C_kJ_per_mol": {"ωB97M-V": -454.6, "PBE0-D3(BJ)": -434.6, "r²SCAN-D4": -447.9, "LC-ωPBE-D3(BJ)": -448.9, "CCSD(T)": -464.0, "ωB97M-V in C-PCM": -454.0}, "energy_without_thermal_terms_by_ωB97M-V_kJ_per_mol": -469.9}, "other_saddles_or_held_points": {"about": "These are the structures' own B3LYP-D4 energies, with no thermal terms, above the reactants' complex. None is on the paths above.", "list": [{"between": ["an intermediate with the bond broken and nothing in its place", "an intermediate with the bond broken and nothing in its place"], "is_a_saddle": true, "energy_kJ_per_mol": -28.9, "changing_bonds_ang": ["O–H 1.16", "O–H 1.28", "O–H 1.43", "O–H 1.06"]}, {"between": ["an intermediate with the bond broken and nothing in its place", "an intermediate with the bond broken and nothing in its place"], "is_a_saddle": true, "energy_kJ_per_mol": -10.0, "changing_bonds_ang": ["O–H 1.14", "Si–O 2.33", "O–H 1.30"]}, {"between": ["an intermediate with the bond broken and nothing in its place", "an intermediate with the bond broken and nothing in its place"], "is_a_saddle": true, "energy_kJ_per_mol": 14.4, "changing_bonds_ang": ["O–H 1.14", "O–H 1.29"]}, {"between": ["an intermediate with the bond broken and nothing in its place", "an intermediate with the bond broken and nothing in its place"], "is_a_saddle": true, "energy_kJ_per_mol": 23.0, "changing_bonds_ang": ["O–H 1.32", "O–H 1.12", "O–H 1.13", "O–H 1.31"]}, {"between": ["intermediate 1", "an adduct"], "is_a_saddle": true, "energy_kJ_per_mol": 24.8, "changing_bonds_ang": ["Ge–O 2.82", "Si–O 2.40"]}, {"between": ["the reactants' complex", "an adduct"], "is_a_saddle": false, "energy_kJ_per_mol": 25.3, "changing_bonds_ang": ["Ge–O 3.46"]}]}, "starts_in_the_search": 8506, "series": ["Ge–SiH₃, with H or OH on the centre, in which what changes is the number of OH groups on the centre", "GeH(OH)₂–SiH₃ with each etchant"], "structures_ang": {"the separate cluster": ["O 0.679 1.794 0.522", "Ge 0.283 0.341 -0.503", "O 1.785 -0.688 -0.559", "Si -1.330 -0.910 0.736", "H 1.128 2.487 0.011", "H -0.002 0.835 -1.933", "H 2.411 -0.379 -1.233", "H -2.564 -0.099 0.873", "H -1.626 -2.170 0.012", "H -0.765 -1.211 2.075"], "the reactants' complex": ["O 1.888 0.485 0.133", "Ge 1.390 -0.113 -1.514", "O 0.799 -1.805 -1.286", "Si -0.336 1.287 -2.425", "O -1.209 -0.366 2.766", "O -1.683 0.206 1.501", "O -1.638 -1.798 -0.103", "O 1.297 -1.347 2.087", "O -0.059 2.107 1.003", "H 1.573 -0.734 1.360", "H 2.702 -0.289 -2.296", "H -0.104 -1.818 -0.867", "H -1.575 1.133 -1.627", "H 0.105 2.703 -2.416", "H -0.591 0.859 -3.824", "H -0.739 1.361 1.231", "H -1.679 -0.981 0.523", "H -2.347 -1.662 -0.748", "H 1.175 -2.202 1.647", "H -0.319 -0.727 2.531", "H 1.222 1.141 0.486", "H 0.127 2.561 1.837"], "saddle 1": ["O 1.833 -1.126 -1.248", "Ge 1.313 -1.315 0.482", "O -0.332 -2.105 0.407", "Si 1.354 0.764 1.689", "O -0.536 1.206 0.143", "O -0.846 2.623 0.256", "O -1.394 -1.866 -2.209", "O -2.292 -0.342 1.232", "O -0.048 0.621 -2.310", "H 1.271 -0.466 -1.717", "H 2.255 -2.436 0.969", "H -1.047 -1.532 0.778", "H 0.241 0.991 2.637", "H 2.533 0.518 2.596", "H 1.782 1.955 0.914", "H 0.037 3.035 0.286", "H -1.014 -0.988 -2.420", "H -1.025 -2.051 -1.317", "H -1.673 0.362 0.841", "H -2.270 -0.197 2.190", "H 0.124 1.413 -2.838", "H -0.265 0.936 -1.361"], "intermediate 1": ["O -1.573 0.944 1.383", "Ge -1.748 -0.196 -0.025", "O -1.080 0.796 -1.469", "Si -0.494 -2.252 0.195", "O 0.909 -1.564 -0.886", "O 0.540 -1.275 -2.266", "O 0.868 2.633 -1.028", "O 2.278 0.527 0.144", "O 0.949 0.676 2.510", "H -0.686 0.853 1.808", "H -3.279 -0.184 -0.260", "H -1.787 1.164 -2.023", "H 0.636 -2.368 1.177", "H -0.803 -3.281 -0.844", "H -1.570 -2.757 1.199", "H -0.004 -0.454 -2.174", "H 0.104 2.021 -1.178", "H 0.566 3.244 -0.338", "H 1.872 1.319 -0.277", "H 1.798 -0.243 -0.266", "H 1.493 0.590 1.681", "H 1.009 -0.192 2.937"], "saddle 2": ["O -1.978 -0.756 -0.648", "Ge -1.755 -0.127 1.123", "O -1.049 -1.641 1.949", "Si -0.436 2.274 1.484", "O 0.323 1.220 0.366", "O 1.659 1.903 -0.283", "O 1.642 -1.278 0.835", "O 1.576 0.370 -2.599", "O 0.295 -1.812 -1.570", "H -2.719 -1.378 -0.712", "H -3.238 -0.292 1.657", "H -0.093 -1.676 1.749", "H -0.475 1.928 2.935", "H -1.717 2.934 1.100", "H 0.550 3.404 1.449", "H 1.649 1.362 -1.111", "H 1.293 -1.640 -0.008", "H 1.344 -0.347 0.799", "H 1.139 -0.466 -2.298", "H 2.468 0.103 -2.866", "H 0.120 -2.613 -2.086", "H -0.596 -1.473 -1.265"], "the products' complex": ["O 0.578 -2.517 -0.693", "Ge 1.493 -1.848 0.698", "O 2.929 -0.971 0.086", "Si -1.043 2.530 0.500", "O -0.245 1.228 -0.022", "O 0.434 -0.714 1.590", "O -1.411 -0.725 -1.301", "O -2.270 -1.520 1.318", "O 2.059 1.239 -1.254", "H 0.185 0.079 1.008", "H 1.964 -2.979 1.600", "H 2.666 -0.170 -0.442", "H -0.390 3.807 0.077", "H -2.447 2.584 -0.015", "H -1.140 2.580 1.992", "H -0.135 -1.898 -0.994", "H -0.998 0.094 -0.878", "H -1.649 -0.479 -2.206", "H -2.265 -1.330 0.360", "H -1.345 -1.308 1.571", "H 1.877 1.035 -2.184", "H 1.153 1.283 -0.811"], "intermediate 2": ["O -0.031 1.128 1.198", "Ge -1.799 0.312 1.178", "O -1.490 -0.906 2.657", "Si -1.229 1.878 -2.705", "O 0.219 1.476 -1.935", "O 0.455 2.473 -0.898", "O 1.560 -0.948 -1.633", "O 0.503 -2.632 2.547", "O 2.025 -0.821 1.110", "H 1.098 -0.089 -1.752", "H -1.377 -0.863 0.135", "H -1.749 -0.498 3.496", "H -2.349 1.817 -1.741", "H -1.342 0.836 -3.750", "H -1.124 3.232 -3.293", "H 0.687 0.455 1.211", "H 2.368 -0.871 -2.162", "H 0.252 1.929 -0.032", "H -0.277 -2.007 2.629", "H 0.170 -3.388 2.042", "H 1.530 -1.548 1.556", "H 1.901 -0.964 0.144"], "saddle 3": ["O -0.014 1.530 1.855", "Ge -1.588 0.487 1.466", "O -2.394 1.666 0.214", "Si -0.820 -2.373 0.812", "O 1.094 -2.001 -1.003", "O 0.026 -1.308 -0.240", "O 2.943 -0.131 -0.481", "O 1.259 1.987 -0.482", "O -0.745 0.666 -2.003", "H 2.380 0.691 -0.496", "H -2.471 1.034 2.691", "H -2.043 1.441 -0.666", "H -2.281 -2.483 0.602", "H -0.451 -2.320 2.246", "H -0.277 -3.680 0.326", "H -0.240 2.359 2.305", "H 1.838 -1.350 -0.848", "H 3.604 -0.001 -1.178", "H 0.805 1.868 0.398", "H 0.597 1.663 -1.129", "H -0.540 -0.129 -1.460", "H -0.681 0.380 -2.927"]}, "run_times": ["search by a learned potential (OrbMol-v2) plus a model of solvation, 4 runs (11 to 22 atoms): 62 to 892 s each on 16 vCPUs (AMD EPYC).", "convergence of saddles, with the descents to their ends, by B3LYP-D4 in C-PCM water, in PySCF, 8 runs (22 atoms): 282 to 707 s each on 8 vCPUs (AMD EPYC, Intel Xeon).", "relaxation of the lowest candidates by B3LYP-D4 in C-PCM water, in PySCF, 5 runs (22 atoms): 146 to 308 s each on 8 vCPUs (AMD EPYC, Intel Xeon).", "vibrations by B3LYP-D4 in C-PCM water, in PySCF, 7 runs (22 atoms): 413 to 676 s each on 16 vCPUs (AMD EPYC, Intel Xeon).", "def2-TZVPD single points in PySCF, in four functionals in SMD water, and in ωB97M-V also in C-PCM and a vacuum, 15 runs (3 to 22 atoms): 18 to 619 s each on 4 vCPUs (AMD EPYC, Intel Xeon).", "search by a learned potential (OrbMol-v2) plus a model of solvation, 3 runs (3 to 10 atoms): 10 to 291 s each on 4 vCPUs (AMD EPYC).", "relaxation of the lowest candidates by B3LYP-D4 in C-PCM water, in PySCF, 6 runs (3 to 12 atoms): 17 to 201 s each on 4 vCPUs (AMD EPYC, Intel Xeon).", "vibrations by B3LYP-D4 in C-PCM water, in PySCF, 6 runs (3 to 12 atoms): 7 to 220 s each on 4 vCPUs (AMD EPYC, Intel Xeon).", "search by a learned potential (OrbMol-v2) plus a model of solvation, with no result as it stopped with an error: 42 s on 16 vCPUs (Intel Xeon)."]}